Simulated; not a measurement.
{"formula": "YPdAu2", "space_group": "Fmmm", "property": "plasma frequency and Fermi velocity", "method": {"name": "r²SCAN", "program": "The DFT code and BoltzTraP2 26.3.1", "known_error": "In our tests on 28 metals, its plasma frequencies missed the measured ones by 13% in the median and were mostly too high, most of all in the magnets Fe and FeSn, at 1.7 and 2.6 times the measured."}, "notes": ["BoltzTraP2 interpolated the bands from 498 irreducible k-points. The sums over the Fermi surface are at 300 K, without spin–orbit coupling. The plasma frequency is Drude's, unscreened. All electrons are taken to have one mean free path λ, which isn't calculated. Correlations that make electrons heavier are left out."], "structure": {"cell": {"a": 5.656, "b": 6.074, "c": 8.753}, "sites": [["Y", "4a", 0, 0, 0], ["Pd", "4b", 0, 0, 0.5], ["Au", "8f", 0.25, 0.25, 0.25]], "relaxed_in": "r²SCAN", "starting_structure": "a calculated one from the Alexandria database"}, "values": {"plasma_frequency_eV": 5.27, "rms_fermi_velocity_1e5_m_per_s": 7.93, "resistivity_times_mean_free_path_1e-16_ohm_m2": 14.6, "lowest_plasma_frequency_eV": 4.77, "highest_plasma_frequency_eV": 6.08, "resistivity_times_mean_free_path_along_best_axis_1e-16_ohm_m2": 11.1, "resistivity_times_mean_free_path_along_worst_axis_1e-16_ohm_m2": 17.7}, "ground_state": {"method": "r²SCAN", "program": "dft", "energy_above_hull_meV_per_atom": 27, "magnetic_order": "none"}, "notes_on_the_results": {"notes": ["The plasma frequency is 6.08 eV along b, 4.86 along a and 4.77 along c, with a root mean square of 5.27. On their own k-mesh, these sums have 0.32 states per eV and atom at the Fermi level.", "The resistivity times λ is 11.1 × 10⁻¹⁶ Ω m² along b, 17.0 along c and 17.7 along a, with a harmonic mean of 14.6."]}, "run_times": {"this_property": ["r²SCAN single point with band energies, 3 runs (4 atoms, 600 k-points): from 17 s (bands at 175 k-points) to 25 s (bands at 320 k-points) on 4 vCPUs (Intel Xeon), summing to 65 s.", "BoltzTraP2, band interpolation and Boltzmann transport, 2 runs (4 atoms, 4 bands): 9 s (498 irreducible k-points) and 10 s (175 irreducible k-points) on 4 vCPUs (AMD EPYC).", "Together these used 5.6 vCPU-minutes."]}}